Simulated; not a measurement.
{"formula": "KLa2PtO5", "space_group": "P4/mbm", "property": "Bader charges", "method": {"name": "r²SCAN, with Bader's analysis of the density", "program": "our DFT code", "known_error": "In our tests on over 100 crystals, our DFT code's and VASP's mean charges of an element differed by 0.01 e in the median, and by about 0.3 e at most, in perchlorates, where our DFT code's match a calculation with all the electrons."}, "notes": ["Sites are numbered by element in the order of the structure's list, and are given only where an element's atoms differ by 0.05 e or more.", "A Bader charge is not an oxidation state: in a salt it's usually smaller, and in an alloy it also counts how the atoms share the space.", "Our own script averages the atoms' charges, and gives any maximum of the density on a bond between two like atoms of a non-metal or metalloid to those atoms.", "The values leave out spin–orbit coupling.", "The remaining notes are on the crystal's structure and ground state.", "The ground state's band edges weren't searched for again with spin–orbit coupling, so its gap with that may be too wide. The ground state's two gaps alone don't show whether spin–orbit coupling has inverted the bands.", "The magnetic orders were compared without spin–orbit coupling, which is strong on Pt, and can change which is lowest.", "r²SCAN can choose the wrong magnetic order, or give one to a crystal that really has none."], "caution": "The crystal's structure or ground state is in some doubt; see the notes after the results.", "structure": {"cell": {"a": 6.983, "c": 5.83}, "sites": [["K", "2a", 0, 0, 0], ["La", "4h", 0.1812, 0.6812, 0.5], ["Pt", "2d", 0, 0.5, 0], ["O", "2b", 0, 0, 0.5], ["O", "8k", 0.3667, 0.8667, 0.2473]], "relaxed_in": "r²SCAN", "starting_structure": "a calculated one from the Alexandria database"}, "values": {"mean_charges_e": {"K": 0.84, "La": 2.12, "Pt": 1.06, "O": -1.23}, "charges_of_unlike_sites_e": {"O1": -1.4, "O2": -1.18}, "mean_basin_volumes_Å3": {"K": 18.5, "La": 17.8, "Pt": 19.6, "O": 13.7}}, "ground_state": {"method": "r²SCAN", "program": "our DFT code", "energy_above_hull_meV_per_atom": 28, "magnetic_order": "antiferromagnetic"}, "notes_on_the_results": {"notes": ["The remaining notes are on the crystal's structure and ground state.", "Without a U, the gap in r²SCAN of a compound with moments on an open d shell can be several times too narrow.", "Spin–orbit coupling takes the ground state's largest spin moment from 0.39 to 0.20 μB."]}, "run_times": {"this_property": ["Our DFT code, r²SCAN single point with Bader charges (36 atoms, 150 k-points, spin-polarised): 59 s on 16 vCPUs (Intel Xeon)."]}}